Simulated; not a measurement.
{"formula": "KNpTe2", "space_group": "R-3m", "property": "magnetic ground state among collinear orders", "method": {"name": "r²SCAN+rVV10", "program": "dft", "known_error": "On compounds of Ce, Yb and the actinides in our tests, it told rightly whether a magnet has a net moment or is an antiferromagnet in 29 of 41, and gave moments to 30 of 43 that have no magnetic order."}, "notes": ["The moments are spins alone, and a site's is that within a sphere whose radius is about 0.4 of its atom's shortest bond.", "The values with spin–orbit coupling rest on a further run, with no atom moved and the spins started along c. All the others leave it out. A small change in an actinide's spin doesn't show that the coupling matters little.", "A partly filled 5f shell has several states in r²SCAN, and a calculation can end in one that is up to 0.1 eV per atom above the lowest, with another gap and another ranking of the magnetic orders.", "The moments on neptunium are the spins alone, without the orbital moment, which opposes the spin and is usually as large or larger. The real moments on neptunium, and their order, may be quite different, or they may vanish.", "The ground state's two gaps alone don't show whether spin–orbit coupling has inverted the bands.", "With moments on an open 5f shell, the gap in r²SCAN+rVV10 was typically one to two thirds of HSE06's in our tests, both without spin–orbit coupling, which may narrow them.", "With spin–orbit coupling a gap in r²SCAN+rVV10 is usually too narrow, unless the bands are inverted, so it needn't be nearer the real one than the gap without."], "caution": "Some of these results are doubtful; see the notes after them.", "structure": {"cell": {"a": 4.583, "c": 24.282}, "sites": [["K", "3a", 0, 0, 0], ["Np", "3b", 0, 0, 0.5], ["Te", "6c", 0, 0, 0.239]], "relaxed_in": "r²SCAN+rVV10", "starting_structure": "a calculated one from the Alexandria database"}, "values": {"magnetic_order": "ferromagnetic", "kind_of_order_is_decided_in_this_method": false, "net_moment_μB_per_formula_unit": 4.0, "magnetisation_T": 0.32, "site_moments_μB": {"Np": 3.86, "Te": -0.05}, "with_spin_orbit": {"sizes_of_spin_moments_μB": {"Np": 3.72}, "net_spin_moment_μB_per_formula_unit": 3.88}, "without_it_on_the_same_k_points": {"sizes_of_spin_moments_μB": {"Np": 3.86}, "net_spin_moment_μB_per_formula_unit": 4.0}, "list_of_orders": [{"order": "spins opposed in none of the Np–Np pairs at 4.57 Å, none at 4.59 Å and all at 8.51 Å", "energy_meV_per_magnetic_atom": -214}, {"order": "spins opposed in all of the Np–Np pairs at 4.57 Å, half at 4.59 Å and none at 8.51 Å", "energy_meV_per_magnetic_atom": -207}, {"order": "spins opposed in none of the Np–Np pairs at 4.57 Å, all at 4.59 Å and all at 8.51 Å", "energy_meV_per_magnetic_atom": -206}, {"order": "spins opposed in none of the Np–Np pairs at 4.57 Å, all at 4.59 Å and none at 8.51 Å", "energy_meV_per_magnetic_atom": -206}, {"order": "parallel spins", "energy_meV_per_magnetic_atom": 0}]}, "ground_state": {"method": "r²SCAN+rVV10", "program": "dft", "energy_above_hull_meV_per_atom": 0}, "notes_on_the_results": {"notes": ["By their coarse meshes of k-points, the list's energies can be several meV off.", "The magnetic order is undecided, since the lowest states are too close to rank with confidence. One of them has opposed spins and no net moment, and the values are for another.", "This is the lowest state found from 16 collinear starts. The list's distances and energies, per Np, are from rougher runs with fewer k-points, on one structure close to the final one. With the two compared states relaxed and with the full k-points, the best other state lies 0.6 meV per Np higher. The gap depends on the order: in r²SCAN+rVV10 and on the same k-points, another state, with opposed spins and no net moment, has a gap that is 0.16 eV wider. The list leaves out further states, from −205 up. In the list, the state at 0 is a metal.", "Parallel spins gain 17.4 meV per Np on leaving the crystal's symmetry, under which the electrons share a degenerate level's orbitals equally. That comes from filling some of those orbitals rather than others, together with the distortion, and mostly from the filling if the atoms hardly move.", "Spin–orbit coupling, which the search of orders leaves out, splits an f shell's levels by itself, so the real crystal may gain nothing by distorting.", "A distortion to a lower symmetry strains the crystal by up to 0.4%, which is averaged out in the structure that is given.", "The list has an opposed order 214 meV per Np below parallel spins, and no final run has, so they probably reached different fillings of the orbitals. So the order is in doubt, and the final runs' difference needn't be a coupling of the spins."]}}